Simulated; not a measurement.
{"material": "amorphous Si₅₁B₂₉Ba₂₀ oxynitride with 21% N", "nominal_atomic_percent": {"B": 11.61, "Ba": 8.01, "N": 12.59, "O": 47.37, "Si": 20.42}, "how_its_cells_were_made": "The learned potential PET-MAD-S 1.6 cooled 6 melts of about 100 atoms (starting temperature 4000 to 4500 K) at 110 to 120 K/ps, with its pressure corrected to DFT's, to 45% of their starting temperature, and then to 300 K in a few ps. VASP, in r²SCAN+rVV10 without spin, then relaxed each glass's atoms and volume at 0 K. Springs kept the hot anions from pairing. So fast a quench leaves more disorder than a real glass has, and the composition may really crystallise or unmix.", "caution": "Some of these results are doubtful; see the notes after them.", "cell": "Number 6 of 6. One cell's values scatter about the glass's.", "atoms_in_the_cell": {"B": 11, "Ba": 8, "N": 13, "O": 47, "Si": 21}, "structure": {"method": "A learned potential's quench, last relaxed in r²SCAN+rVV10 by our DFT code.", "cubic_cell_side_angstrom": 11.245, "positions_angstrom": {"B": [[9.71, 6.52, 8.46], [2.68, 8.23, 10.47], [1.21, 3.49, 5.86], [10.03, 8.22, 6.52], [10.35, 6.74, 3.64], [3.31, 5.8, 10.28], [10.3, 10.11, 0.71], [4.89, 1.32, 6.56], [5.01, 9.14, 6.71], [1.49, 3.27, 1.67], [10.72, 9.08, 2.91]], "Ba": [[6.29, 4.99, 8.92], [9.02, 1.09, 3.59], [8.94, 4.7, 5.82], [3.05, 1.33, 3.41], [1.81, 7.36, 7.34], [9.8, 4.84, 0.16], [3.19, 8.23, 3.37], [8.54, 1.2, 10.35]], "N": [[11.07, 2.3, 10.82], [3.73, 9.21, 6.54], [2.06, 2.48, 8.89], [1.59, 3.71, 4.46], [6.34, 9.09, 6.94], [2.95, 5.45, 8.96], [2.79, 3.22, 1.29], [8.79, 1.91, 6.3], [10.58, 10.19, 3.72], [1.87, 10.4, 4.9], [2.19, 4.17, 6.67], [8.98, 6.59, 3.49], [3.56, 9.3, 11.11]], "O": [[6.17, 1.59, 6.22], [5.78, 7.59, 10.79], [0.44, 4.21, 8.89], [9.08, 5.39, 8.62], [7.43, 0.12, 8.04], [0.66, 4.37, 2.0], [4.64, 4.94, 2.31], [6.56, 5.48, 4.07], [7.33, 5.5, 0.02], [9.85, 9.88, 10.66], [3.55, 0.44, 9.8], [6.83, 7.98, 4.54], [0.06, 2.91, 6.28], [6.08, 9.91, 0.74], [4.35, 4.01, 4.77], [6.48, 0.84, 2.01], [2.97, 6.29, 4.98], [4.07, 0.35, 1.08], [10.37, 0.19, 1.08], [4.78, 10.26, 3.15], [10.22, 7.01, 7.2], [1.8, 8.51, 9.55], [11.14, 8.95, 6.2], [10.63, 1.63, 8.36], [6.63, 7.19, 2.05], [8.79, 8.61, 6.15], [7.31, 2.66, 8.5], [5.71, 9.86, 9.42], [8.29, 7.94, 0.17], [4.11, 0.55, 5.71], [5.45, 2.99, 0.74], [1.56, 0.07, 0.29], [10.53, 9.07, 1.51], [11.13, 5.71, 4.22], [4.39, 1.76, 7.75], [10.91, 0.32, 6.0], [11.17, 7.82, 3.34], [6.26, 3.05, 3.23], [8.1, 2.68, 1.2], [2.32, 0.12, 7.51], [0.85, 1.99, 2.01], [7.17, 6.49, 6.78], [8.15, 9.02, 8.96], [3.0, 6.95, 10.98], [4.24, 4.97, 10.93], [10.06, 7.37, 9.54], [10.12, 3.34, 3.75]], "Si": [[0.4, 1.19, 0.66], [6.62, 2.47, 1.73], [2.08, 4.17, 8.4], [5.25, 9.13, 10.82], [0.17, 4.22, 3.58], [2.89, 4.72, 5.16], [7.46, 1.65, 7.26], [9.11, 8.51, 10.16], [2.93, 10.67, 6.16], [5.45, 4.42, 3.61], [6.92, 9.87, 8.35], [5.37, 10.89, 1.84], [0.39, 2.58, 9.29], [4.19, 4.03, 0.99], [0.21, 10.27, 5.15], [6.99, 6.97, 0.48], [3.04, 1.19, 8.49], [10.37, 1.64, 6.73], [7.31, 7.9, 6.09], [3.11, 10.97, 11.16], [7.36, 6.84, 3.47]]}}, "density": {"method": "The volume that VASP's r²SCAN+rVV10 gave after the learned potential's quench.", "known_error": "It was 4% from the measured density (root mean square) in 45 oxide glasses and dense films.", "g_per_cm3": 3.2}, "thermal_conductivity": {"method": "Calculated by the harmonic theory of Allen and Feldman, in r²SCAN+rVV10 without spin, by our plane-wave PAW DFT code. That relaxed the cell's atoms again at its volume, to 0.003 eV/Å, and found its force constants by perturbation theory, at 500 eV and Γ. They were interpolated to 4×4×4 wavevectors, with the long-ranged forces of the Born charges. A mode's diffusivity sums its couplings to the others by the heat flux, and we gave that sum's delta function a Gaussian's standard deviation of 1.5 meV, which is four spacings of the lower half of the modes. The modes have Bose–Einstein statistics, and the structure is frozen at every temperature. Anharmonicity, the long free paths of sound waves, any electrons' heat and a film's interfaces are left out.", "known_error": "It usually reads low, and it failed its check on films. For about 55 bulk oxide glasses at room temperature, it gave a median 0.8 of the measured value, and 0.65 to 1.1 for eight in ten. About a quarter of those were measured as diffusivities, which we multiplied by our own heat capacities. For 19 oxide and nitride films the median was 0.8 too, but that range was 0.5 to 1.6, and it predicted the changes between one laboratory's films no better than assuming none. In–Zn and In–Ga–Zn oxides read 0.45 to 0.75, and no oxide of Hf or Zr could be checked. Other temperatures are nearly unchecked, and the cold values can be much lower still, as Si₃N₄'s was at 100 K.", "at_300_k_w_per_m_k": 0.631, "along_x_y_and_z_at_300_k_w_per_m_k": [0.619, 0.613, 0.66], "by_temperature_w_per_m_k": {"100 K": 0.318, "150 K": 0.431, "200 K": 0.516, "250 K": 0.581, "300 K": 0.631, "400 K": 0.701, "500 K": 0.746, "600 K": 0.775}}, "dielectric_response": {"method": "Perturbation theory in r²SCAN+rVV10 by our DFT code, on a shifted 2×2×2 mesh, with the ions' part from the harmonic modes at Γ. One soft mode can dominate that part in a cell.", "known_error": "These weren't themselves checked against measurements. In 356 oxide cells both constants were a median 2% above those of a method in VASP, whose static constant erred by about 25% against measured oxides. That one was 1.6 to 1.8 times too high for five of nine films with much La or Zr, and only 0.4 to 0.6 of the four highest measured constants, those of Nb₂O₅, SrTa₂O₆, LaLuO₃ and a bismuth borate.", "electronic_dielectric_constant": 2.73, "static_dielectric_constant": 8.32, "mean_born_charges_e": {"B": 2.06, "Ba": 2.6, "N": -2.09, "O": -1.77, "Si": 3.18}}, "notes_on_the_results": {"caution": ["In this cell, as last relaxed in r²SCAN+rVV10 by our DFT code, boron has only two neighbours within 2 Å at 1 of 11 sites. The learned potential's fast quench often leaves such atoms, which a real glass needn't have. In r²SCAN+rVV10, cells with them typically have a harmonic mode at 1,800 to 2,100 cm⁻¹, which cells without them lack."]}, "run_times": ["r²SCAN+rVV10 relaxation, perturbation theory with a field and Allen–Feldman sums in our DFT code (100 atoms): 420 s on 16 vCPUs (AMD EPYC)."]}